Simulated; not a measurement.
{"material": "amorphous SiO₂/largely crystalline HfO₂ with an oxide layer of 75% Gd and 25% Be", "family": "dipole layers between amorphous silica and largely crystalline hafnia", "design": {"dopant": "Be", "codopant": "Gd", "share": 75}, "added_cations_1e14_per_cm2": {"Be": 1.81, "Gd": 5.44}, "method": "Learned potentials made this structure. NEP89 quenched the two films, and PET-MAD relaxed them, and then, with every mass set to 25 u, melted the middle of the stack at 5000 K, held it at 3200 K for 4.5 ps, cooled it to 1400 K in 9 ps and then to 100 K, and relaxed it. r²SCAN in VASP at 420 eV (PAW, Γ point, dipole correction) then relaxed it for up to 12 steps, towards 0.12 eV/Å. Atoms tagged 0 stayed where the potentials put them, and those tagged 2 moved as one body. A threshold shift is the vacuum step of a blank, which is the same stack with a layer of HfO₂, less this stack's. The learned potential is poor for open 4f shells, so it melted Y in place of Gd, and only the DFT relaxation tells the two apart. There Gd is trivalent, with its 4f electrons held in the core, so their levels are left out of the gap. Our DFT code has no PAW file of Eu, Gd or Yb with 4f in the core, so VASP calculated these cells. The undoped ones are our DFT code's.", "check_against_measurements": "This method missed its check: for six elements, differences between mean shifts were 0.32 V off, where 0.25 was allowed and predicting no change gives 0.44. That supports a large change's direction, and not its size. The other quantities are unchecked. No measured shift was compared for Be. Measured with Gd alone, in other stacks: about −0.35 V from a cap of unknown dose, though +0.11 V without the gate's silicon overlayer (Caraveo-Frescas et al., Applied Physics Letters, 2012).", "limits": "There is no silicon channel, gate metal or fixed charge, and the layer was put at the interface by hand. The potentials have no explicit long-range electrostatics. PET-MAD's energies favour large dipoles more than r²SCAN's do, so it probably exaggerates differences between layers. The slab's free faces can set its gap. The melt's height is fixed by an assumed volume for each oxide, which the added thickness mostly repeats.", "note": "This is one small glass. Its step scatters from glass to glass by 0.6 to 1.2 V, depending on the layer, so only the mean of many is a prediction. A state's shares are of its weight inside VASP's PAW spheres, and another division would give other shares.", "zero_of_the_shifts": "The blank only adds HfO₂ to HfO₂, which should shift nothing, yet its vacuum step lies 0.26 ± 0.05 V from that of the stack with no layer, for an unknown cause. So the zero of these shifts is unsure by about that much, and those from the blank were mostly more negative than the measured ones.", "threshold_shift_of_all_cells_V": {"mean": -0.339, "standard_error": 0.062, "cells": 125, "mean_from_the_stack_with_no_layer": -0.072}, "r2SCAN": {"vacuum_step_hafnia_less_silica_eV": -0.852, "slab_gap_eV": 3.762, "highest_filled_state_shares": {"O": 0.79, "Si": 0.0, "Hf": 0.02, "Be": 0.0, "Gd": 0.19}, "lowest_empty_state_shares": {"O": 0.14, "Si": 0.0, "Hf": 0.85, "Be": 0.0, "Gd": 0.0}, "threshold_shift_V": -0.668, "largest_force_left_eV_per_angstrom": 0.066, "dopants": {"Be": {"effective_coordination_number": 2.77, "oxygen_bond_angstrom": 1.546, "share_of_its_oxygens_on_Si": 0.67, "share_of_its_oxygens_on_Hf": 0.33}, "Gd": {"effective_coordination_number": 4.96, "oxygen_bond_angstrom": 2.282, "share_of_its_oxygens_on_Si": 0.46, "share_of_its_oxygens_on_Hf": 0.54}}, "Si_O_Si_bridges": 42, "oxygens_on_one_Si": 12, "O_O_bonds": 0}, "structure_from_the_learned_potentials": {"cell_angstrom": [10.5, 10.5, 29.0], "elements": "O Si O Si O O O Si O O Si Si O O Si Si O Si O Si O O O O O O Si O O Si Si O Si O O O O O O O O O Si O Si Si Si Si O O O O O O O O Si Si O O O O Si Si O O Si O O O O Si O O Hf O Hf O O O O O O O Hf Hf O Hf O O O O O O O O O O O Hf O Hf O O O Hf Hf O Hf O Hf O O O O Hf O O O O O Hf Hf Hf O Hf O Hf O O O O O Hf Hf O Hf Hf Hf O Hf O Hf O Be O O Gd O O O O Gd O Gd O O Gd O Gd Gd Be O", "tags": "1001101011100111000101100011100111001000000110010111100010001011001111101211211111111112221221112222222121112221222121212221111122212112222111221111111111111111111", "positions_angstrom": [[7.108, 10.251, 10.68], [8.084, 5.656, 6.665], [2.458, 1.23, 7.862], [1.558, 2.114, 11.186], [4.316, 6.173, 9.97], [4.621, 7.228, 5.57], [2.342, 2.908, 9.984], [8.967, 0.831, 7.25], [4.069, 7.35, 12.259], [5.973, 8.031, 10.55], [3.438, 0.352, 12.791], [7.81, 8.662, 6.867], [7.625, 8.585, 8.5], [8.687, 6.616, 10.844], [5.155, 6.783, 11.233], [6.538, 9.104, 9.55], [8.011, 5.58, 8.294], [2.859, 3.557, 5.832], [8.404, 7.239, 6.338], [7.404, 5.204, 12.935], [5.014, 1.647, 7.308], [2.505, 9.413, 12.858], [0.4, 3.082, 11.782], [6.356, 9.006, 6.235], [0.539, 3.223, 8.03], [4.599, 8.04, 8.034], [5.918, 0.927, 11.217], [9.305, 4.158, 9.991], [8.451, 6.26, 13.656], [5.016, 5.669, 5.984], [3.93, 6.607, 8.46], [8.391, 9.806, 13.094], [1.237, 7.377, 9.366], [4.218, 0.634, 14.146], [9.648, 1.973, 6.301], [4.716, 5.544, 7.562], [1.081, 0.745, 10.478], [10.43, 6.488, 9.018], [6.643, 5.344, 5.9], [5.637, 10.237, 8.824], [2.336, 6.854, 8.218], [2.965, 3.714, 7.444], [6.07, 1.26, 8.455], [8.912, 1.68, 11.184], [6.417, 4.699, 15.659], [10.417, 3.417, 6.511], [4.815, 8.59, 6.504], [1.76, 8.93, 14.402], [9.85, 0.458, 8.544], [9.554, 9.728, 10.918], [1.46, 10.323, 15.19], [2.49, 1.629, 12.417], [1.642, 7.396, 10.954], [3.967, 4.629, 5.238], [7.546, 1.38, 7.808], [0.984, 8.976, 9.109], [8.363, 0.255, 11.774], [3.644, 0.997, 6.719], [3.87, 9.921, 6.289], [9.304, 4.615, 6.28], [6.829, 1.19, 12.504], [1.226, 3.705, 5.529], [9.069, 5.735, 9.564], [9.326, 3.258, 11.334], [8.76, 9.914, 6.462], [3.258, 1.998, 5.473], [0.117, 10.199, 9.73], [6.456, 4.5, 14.053], [5.912, 1.957, 9.945], [8.338, 3.999, 12.358], [0.48, 8.012, 13.997], [2.073, 2.758, 8.396], [1.443, 5.226, 19.543], [3.21, 9.136, 21.941], [8.36, 3.863, 18.301], [8.453, 7.742, 19.952], [1.458, 8.021, 22.226], [5.861, 6.279, 15.903], [1.455, 10.435, 20.008], [8.54, 1.795, 14.963], [2.979, 10.305, 17.975], [4.9, 5.23, 19.929], [10.452, 10.254, 18.001], [5.204, 3.806, 16.267], [3.133, 1.227, 19.632], [3.215, 6.309, 19.633], [6.53, 7.975, 18.002], [10.209, 0.108, 23.329], [8.457, 4.206, 23.755], [4.956, 4.205, 23.762], [10.064, 4.992, 17.799], [8.46, 1.4, 23.704], [1.46, 9.46, 23.753], [3.341, 5.01, 17.908], [10.454, 7.712, 18.072], [1.526, 7.719, 20.134], [10.208, 9.136, 21.94], [8.457, 9.458, 23.755], [4.958, 6.649, 23.705], [3.21, 5.356, 23.331], [10.205, 1.359, 21.744], [3.21, 0.105, 23.332], [1.455, 6.65, 23.698], [8.484, 2.479, 20.115], [1.454, 1.401, 23.702], [10.208, 1.194, 19.578], [10.21, 6.297, 19.584], [9.911, 2.419, 17.973], [6.708, 0.106, 23.331], [3.211, 3.886, 21.94], [8.457, 2.77, 22.229], [8.408, 10.002, 16.326], [6.704, 3.887, 21.942], [3.21, 1.359, 21.749], [4.959, 9.457, 23.758], [1.453, 3.964, 17.61], [6.703, 6.61, 21.749], [8.381, 7.289, 16.579], [6.706, 9.138, 21.939], [1.427, 2.441, 19.953], [10.208, 6.608, 21.745], [8.457, 8.021, 22.229], [6.707, 5.355, 23.333], [1.493, 9.018, 18.588], [3.445, 2.421, 18.025], [8.708, 8.908, 17.915], [8.502, 5.198, 19.837], [4.824, 9.173, 18.139], [1.461, 4.208, 23.755], [3.21, 6.609, 21.748], [4.962, 1.4, 23.707], [8.255, 10.476, 19.298], [8.46, 6.647, 23.699], [5.005, 3.789, 18.41], [6.669, 6.529, 19.666], [10.209, 3.884, 21.94], [4.958, 8.019, 22.23], [1.46, 2.77, 22.228], [10.209, 5.356, 23.328], [3.234, 7.693, 18.005], [6.747, 1.223, 19.682], [4.945, 7.785, 20.062], [4.957, 2.769, 22.232], [6.707, 1.361, 21.747], [6.89, 7.07, 16.739], [4.497, 0.234, 11.526], [7.975, 4.471, 16.194], [10.145, 1.078, 16.064], [6.277, 5.824, 11.902], [4.921, 2.513, 20.126], [6.635, 5.144, 18.201], [6.718, 2.518, 18.173], [9.71, 5.916, 15.705], [1.459, 5.286, 16.063], [3.459, 6.264, 16.06], [5.056, 0.035, 19.559], [5.322, 10.305, 16.617], [9.445, 7.881, 12.424], [1.496, 2.44, 16.3], [3.29, 1.072, 16.115], [7.053, 0.432, 14.853], [2.728, 7.949, 11.918], [2.855, 8.07, 15.184]]}, "structure_after_r2SCAN": {"cell_angstrom": [10.5, 10.5, 29.0], "elements": "O Si O Si O O O Si O O Si Si O O Si Si O Si O Si O O O O O O Si O O Si Si O Si O O O O O O O O O Si O Si Si Si Si O O O O O O O O Si Si O O O O Si Si O O Si O O O O Si O O Hf O Hf O O O O O O O Hf Hf O Hf O O O O O O O O O O O Hf O Hf O O O Hf Hf O Hf O Hf O O O O Hf O O O O O Hf Hf Hf O Hf O Hf O O O O O Hf Hf O Hf Hf Hf O Hf O Hf O Be O O Gd O O O O Gd O Gd O O Gd O Gd Gd Be O", "tags": "1001101011100111000101100011100111001000000110010111100010001011001111101211211111111112221221112222222121112221222121212221111122212112222111221111111111111111111", "positions_angstrom": [[7.119, 10.26, 10.648], [8.084, 5.656, 6.665], [2.458, 1.23, 7.862], [1.572, 2.128, 11.175], [4.306, 6.172, 9.965], [4.621, 7.228, 5.57], [2.349, 2.93, 9.976], [8.967, 0.831, 7.25], [4.059, 7.337, 12.255], [5.941, 8.05, 10.546], [3.467, 0.359, 12.717], [7.81, 8.662, 6.867], [7.625, 8.585, 8.5], [8.659, 6.616, 10.815], [5.149, 6.784, 11.224], [6.537, 9.103, 9.549], [8.011, 5.58, 8.294], [2.859, 3.557, 5.832], [8.404, 7.239, 6.338], [7.428, 5.226, 12.873], [5.014, 1.647, 7.308], [2.519, 9.441, 12.777], [0.411, 3.085, 11.78], [6.356, 9.006, 6.235], [0.539, 3.223, 8.03], [4.599, 8.04, 8.034], [5.922, 0.938, 11.17], [9.345, 4.161, 9.956], [8.46, 6.289, 13.597], [5.016, 5.669, 5.984], [3.93, 6.607, 8.46], [8.404, 9.834, 13.06], [1.235, 7.377, 9.36], [4.295, 0.649, 14.039], [9.648, 1.973, 6.301], [4.716, 5.544, 7.562], [1.101, 0.759, 10.46], [10.43, 6.488, 9.018], [6.643, 5.344, 5.9], [5.637, 10.237, 8.824], [2.336, 6.854, 8.218], [2.965, 3.714, 7.444], [6.07, 1.26, 8.455], [8.926, 1.698, 11.136], [6.468, 4.797, 15.57], [10.417, 3.417, 6.511], [4.815, 8.59, 6.504], [1.794, 8.996, 14.336], [9.85, 0.458, 8.544], [9.557, 9.756, 10.889], [1.475, 10.41, 15.063], [2.525, 1.654, 12.39], [1.636, 7.395, 10.949], [3.967, 4.629, 5.238], [7.546, 1.38, 7.808], [0.984, 8.976, 9.109], [8.364, 0.288, 11.744], [3.644, 0.997, 6.719], [3.87, 9.921, 6.289], [9.304, 4.615, 6.28], [6.843, 1.214, 12.438], [1.226, 3.705, 5.529], [9.072, 5.733, 9.553], [9.346, 3.266, 11.303], [8.76, 9.914, 6.462], [3.258, 1.998, 5.473], [0.132, 10.211, 9.72], [6.479, 4.516, 13.977], [5.917, 1.985, 9.919], [8.361, 4.027, 12.302], [0.532, 8.034, 13.97], [2.073, 2.758, 8.396], [1.481, 5.369, 19.428], [3.23, 9.264, 21.752], [8.384, 3.964, 18.172], [8.492, 7.874, 19.766], [1.478, 8.15, 22.038], [5.958, 6.395, 15.739], [1.478, 10.57, 19.836], [8.48, 1.888, 14.813], [3.008, 10.41, 17.839], [4.941, 5.378, 19.783], [10.458, 10.333, 17.874], [5.198, 3.965, 16.163], [3.153, 1.336, 19.466], [3.243, 6.44, 19.482], [6.531, 8.081, 17.857], [10.229, 0.237, 23.141], [8.478, 4.335, 23.567], [4.976, 4.334, 23.574], [10.125, 5.046, 17.711], [8.48, 1.529, 23.516], [1.481, 9.589, 23.564], [3.369, 5.113, 17.818], [10.517, 7.795, 17.899], [1.55, 7.855, 19.965], [10.228, 9.265, 21.751], [8.477, 9.587, 23.566], [4.978, 6.777, 23.517], [3.23, 5.484, 23.143], [10.226, 1.487, 21.556], [3.23, 0.234, 23.143], [1.475, 6.778, 23.51], [8.494, 2.608, 19.949], [1.474, 1.53, 23.513], [10.213, 1.296, 19.407], [10.244, 6.404, 19.42], [9.856, 2.476, 17.813], [6.729, 0.235, 23.143], [3.231, 4.015, 21.752], [8.477, 2.899, 22.041], [8.412, 10.063, 16.204], [6.724, 4.016, 21.753], [3.23, 1.488, 21.561], [4.979, 9.586, 23.57], [1.517, 4.045, 17.539], [6.723, 6.738, 21.561], [8.427, 7.372, 16.515], [6.726, 9.266, 21.751], [1.435, 2.577, 19.713], [10.228, 6.737, 21.556], [8.477, 8.15, 22.04], [6.727, 5.484, 23.145], [1.517, 9.134, 18.429], [3.479, 2.544, 17.886], [8.755, 9.004, 17.799], [8.515, 5.345, 19.671], [4.838, 9.272, 18.024], [1.481, 4.336, 23.566], [3.23, 6.738, 21.559], [4.982, 1.528, 23.519], [8.263, 10.604, 19.133], [8.48, 6.776, 23.51], [5.035, 3.916, 18.294], [6.697, 6.643, 19.496], [10.23, 4.013, 21.751], [4.978, 8.148, 22.042], [1.48, 2.899, 22.039], [10.229, 5.484, 23.14], [3.264, 7.8, 17.862], [6.762, 1.34, 19.515], [4.965, 7.925, 19.897], [4.978, 2.898, 22.043], [6.727, 1.49, 21.559], [6.931, 7.209, 16.596], [4.499, 0.237, 11.436], [8.022, 4.559, 16.098], [10.115, 1.185, 15.904], [6.284, 5.832, 11.853], [4.946, 2.643, 19.964], [6.655, 5.248, 18.056], [6.732, 2.64, 18.023], [9.815, 6.027, 15.623], [1.528, 5.356, 15.974], [3.532, 6.309, 15.912], [5.074, 0.174, 19.399], [5.353, 10.403, 16.519], [9.466, 7.91, 12.393], [1.5, 2.555, 16.209], [3.305, 1.193, 15.99], [6.981, 0.478, 14.784], [2.727, 7.942, 11.9], [2.924, 8.189, 15.11]]}, "run_times": ["melt and quench of 2 cells with the learned potential PET-MAD, 64 runs (163 atoms): 2,070 to 7,181 s each on 4 vCPUs (AMD EPYC, Intel Xeon).", "r²SCAN relaxation in VASP, 127 runs (163 atoms): 736 to 7,932 s each on 16 vCPUs (AMD EPYC, Intel Xeon).", "HSE06 single point in VASP, 4 runs (163 atoms): 1,262 to 3,246 s each on 16 vCPUs (AMD EPYC)."]}